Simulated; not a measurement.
{"material": "amorphous Be₀.₈Ta₀.₂O₁.₁₁N₀.₁₂ on Ge", "family": "amorphous insulators on silicon, germanium and other cubic channels", "design": {"channel": "Ge", "host": "Be", "guest": "Ta", "share": 0.2, "nitrogen": 0.1}, "what": "one cell of amorphous Be₀.₈Ta₀.₂O₁.₁₁N₀.₁₂", "formula": "Be48Ta12N8O66", "method": "Quenched from the melt with the learned potential PET-MAD, which also gave the vibrations, and relaxed with its cell in r²SCAN (our DFT code). The gap with vibrations is from one snapshot, so its difference from the gap at rest is noisy. A gap is at Γ. It passes over one filled level for every 20 anions, and up to as many empty ones that are spread over fewer than ten atoms. The optical permittivity is from r²SCAN in VASP.", "check_against_measurements": {"summary": "This method failed its check, against internal photoemission from one group on 12 channels and photoemission from seven groups on silicon. Between channels, a change in the insulator's conduction edge over the channel's valence edge was 0.68 eV off (root mean square), where 0.5 was allowed and predicting no change gives 0.70. A change of insulator was 0.69 eV off for electrons, against 0.64, and 0.87 for holes, against 0.92. Without silica, both were about twice as far off as predicting no change. Against internal photoemission, the conduction edges of insulators other than silica lay 0.5 eV too low on silicon, on average, and 0.5 eV too high on germanium. Barriers for holes were 0.7 eV too high on average, and Al₂O₃'s and HfO₂'s on silicon 0.9 to 2.3 eV too high. Nine of the alloy channels weren't compared, SiGe among them. The channel's gap, which the barrier for electrons subtracts, is unchecked, as are the density, the permittivity and the bonds.", "properties": {}}, "caveats": ["By our own rule, a cell is partly crystallised if its cations' strongest Bragg peak is over half a perfect crystal's. Glassy ones have 0.15 to 0.4 of it, and some lie between.", "The hybrid's gaps of these glasses can miss those of real films by about 2 eV either way. Silica's is 9.9 eV against a measured 8.9 (Afanas'ev and Stesmans, 2000)."], "quench_ps": 15.0, "partly_crystallised": false, "density_g_cm3": 4.629, "optical_permittivity_zz": 3.34, "gap_ev": {"r2scan": 3.972, "hse06": 4.795, "dielectric_dependent_pbe0": 5.99, "dielectric_dependent_pbe0_with_vibrations": 5.894}, "cations": {"Be": {"anions_around": 3.562, "median_bond_angstrom": 1.623}, "Ta": {"anions_around": 5.667, "median_bond_angstrom": 1.989}}, "largest_force_left_ev_angstrom": 0.049, "structure_from_learned_potential": {"lattice_angstrom": [[11.053, 0.0, 0.0], [0.0, 11.053, 0.0], [0.0, 0.0, 11.053]], "sites_fractional": [["O", 0.7285, 0.0971, 0.6494], ["Be", 0.3486, 0.4905, 0.6009], ["O", 0.6008, 0.7491, 0.0555], ["O", 0.1526, 0.9444, 0.6699], ["Be", 0.5805, 0.4209, 0.8979], ["O", 0.8556, 0.3078, 0.5935], ["Be", 0.8589, 0.2604, 0.9133], ["Be", 0.3266, 0.6735, 0.5957], ["Ta", 0.7263, 0.3667, 0.1261], ["O", 0.2729, 0.7945, 0.573], ["Be", 0.2918, 0.513, 0.4041], ["O", 0.4952, 0.7959, 0.4544], ["O", 0.4381, 0.3776, 0.5972], ["N", 0.0977, 0.2909, 0.9303], ["Ta", 0.741, 0.4493, 0.6691], ["O", 0.3985, 0.9492, 0.7631], ["Be", 0.9555, 0.2826, 0.699], ["Ta", 0.6253, 0.9055, 0.3973], ["Be", 0.5799, 0.799, 0.1823], ["O", 0.0908, 0.7819, 0.2497], ["Be", 0.0841, 0.0653, 0.6219], ["O", 0.6623, 0.6043, 0.6944], ["Be", 0.9526, 0.0853, 0.8135], ["O", 0.5292, 0.1403, 0.8546], ["Ta", 0.7041, 0.7575, 0.7617], ["O", 0.5553, 0.047, 0.45], ["O", 0.2169, 0.206, 0.1458], ["O", 0.8399, 0.124, 0.8959], ["Be", 0.0249, 0.8406, 0.3593], ["O", 0.3043, 0.825, 0.333], ["O", 0.8954, 0.7147, 0.1244], ["O", 0.6679, 0.7662, 0.2843], ["Be", 0.9167, 0.6785, 0.9731], ["Ta", 0.153, 0.1261, 0.9808], ["O", 0.4386, 0.384, 0.8915], ["Be", 0.5168, 0.4489, 0.3176], ["O", 0.3418, 0.9909, 0.5182], ["Be", 0.764, 0.0178, 0.9586], ["Be", 0.2546, 0.6199, 0.8154], ["O", 0.018, 0.8261, 0.4954], ["Be", 0.3004, 0.9364, 0.6473], ["Be", 0.9371, 0.6787, 0.687], ["O", 0.3504, 0.2004, 0.4376], ["Be", 0.5638, 0.8571, 0.9556], ["Be", 0.5217, 0.0193, 0.1192], ["Be", 0.9104, 0.3605, 0.482], ["O", 0.212, 0.5922, 0.3192], ["O", 0.4993, 0.9131, 0.2266], ["O", 0.2378, 0.4287, 0.5184], ["O", 0.3206, 0.587, 0.6992], ["O", 0.0696, 0.7265, 0.7021], ["Be", 0.1246, 0.8162, 0.5917], ["O", 0.6359, 0.3099, 0.9957], ["O", 0.7604, 0.5334, 0.1098], ["O", 0.3068, 0.1103, 0.9309], ["Be", 0.8657, 0.5961, 0.1949], ["O", 0.3787, 0.595, 0.4913], ["Be", 0.0183, 0.1211, 0.4105], ["Be", 0.3546, 0.8507, 0.4645], ["Be", 0.4138, 0.0305, 0.8933], ["Be", 0.8353, 0.9941, 0.3706], ["Be", 0.753, 0.058, 0.1566], ["O", 0.5575, 0.5791, 0.3433], ["Be", 0.8521, 0.1505, 0.5887], ["O", 0.7669, 0.1979, 0.2095], ["O", 0.0248, 0.172, 0.283], ["O", 0.7832, 0.8977, 0.4697], ["O", 0.8818, 0.3231, 0.0491], ["O", 0.6009, 0.5481, 0.9459], ["O", 0.0671, 0.3919, 0.702], ["O", 0.845, 0.9689, 0.0768], ["O", 0.2731, 0.0537, 0.2911], ["Be", 0.6232, 0.2115, 0.2595], ["Be", 0.2112, 0.7313, 0.2987], ["O", 0.8594, 0.3504, 0.3513], ["N", 0.629, 0.363, 0.2749], ["Ta", 0.4426, 0.283, 0.7417], ["O", 0.7835, 0.6981, 0.9099], ["Be", 0.4836, 0.6592, 0.4273], ["O", 0.3923, 0.6136, 0.0289], ["O", 0.866, 0.3526, 0.807], ["O", 0.7188, 0.0009, 0.282], ["O", 0.6551, 0.0709, 0.0498], ["N", 0.4982, 0.1514, 0.2043], ["O", 0.6176, 0.3687, 0.7628], ["O", 0.1008, 0.0075, 0.1173], ["O", 0.9382, 0.9283, 0.2947], ["O", 0.5128, 0.7585, 0.8567], ["Be", 0.6001, 0.1731, 0.972], ["O", 0.0099, 0.7956, 0.9628], ["Be", 0.2554, 0.0777, 0.4371], ["N", 0.979, 0.5422, 0.9288], ["Be", 0.9349, 0.4815, 0.3451], ["Be", 0.8848, 0.2129, 0.3054], ["Ta", 0.3312, 0.4647, 0.0111], ["O", 0.807, 0.567, 0.3314], ["O", 0.99, 0.5074, 0.2124], ["O", 0.2196, 0.4908, 0.8753], ["Be", 0.7323, 0.4229, 0.3745], ["O", 0.0075, 0.4566, 0.469], ["N", 0.9725, 0.1343, 0.6801], ["O", 0.891, 0.5469, 0.6912], ["O", 0.279, 0.2825, 0.7504], ["O", 0.677, 0.9318, 0.8632], ["Ta", 0.9763, 0.8722, 0.13], ["Be", 0.6843, 0.6352, 0.3213], ["Be", 0.5128, 0.6594, 0.9651], ["O", 0.3868, 0.3998, 0.3529], ["Be", 0.8843, 0.8416, 0.5485], ["O", 0.1253, 0.0929, 0.489], ["Be", 0.1381, 0.1057, 0.2212], ["Be", 0.1287, 0.5369, 0.2262], ["Be", 0.9582, 0.4692, 0.7927], ["O", 0.8779, 0.1193, 0.4376], ["O", 0.3944, 0.3635, 0.1314], ["N", 0.8444, 0.7897, 0.6765], ["Be", 0.1685, 0.3606, 0.8043], ["Be", 0.105, 0.431, 0.5665], ["Ta", 0.111, 0.8456, 0.829], ["N", 0.0701, 0.0162, 0.8778], ["Be", 0.3568, 0.9346, 0.2674], ["N", 0.2574, 0.768, 0.8576], ["Be", 0.3523, 0.3352, 0.4833], ["Ta", 0.5999, 0.0245, 0.7153], ["Ta", 0.0323, 0.4217, 0.0283], ["O", 0.182, 0.478, 0.1118], ["Be", 0.6976, 0.6306, 0.0078], ["Be", 0.4395, 0.0991, 0.5083], ["O", 0.6099, 0.8702, 0.6489], ["Ta", 0.3591, 0.2321, 0.247], ["Be", 0.3904, 0.8215, 0.8289], ["O", 0.48, 0.1416, 0.641], ["O", 0.4682, 0.9533, 0.9991], ["O", 0.6969, 0.4451, 0.5102]]}, "structure_after_r2scan": {"lattice_angstrom": [[11.087, 0.052, -0.021], [0.052, 10.897, -0.137], [-0.021, -0.137, 11.202]], "sites_fractional": [["O", 0.7296, 0.0961, 0.6505], ["Be", 0.3494, 0.4905, 0.6012], ["O", 0.6051, 0.7541, 0.0506], ["O", 0.1518, 0.9441, 0.6713], ["Be", 0.582, 0.421, 0.8973], ["O", 0.8591, 0.3061, 0.593], ["Be", 0.8562, 0.2617, 0.9115], ["Be", 0.3262, 0.6745, 0.5952], ["Ta", 0.7283, 0.3663, 0.1263], ["O", 0.2701, 0.7941, 0.5689], ["Be", 0.291, 0.512, 0.4066], ["O", 0.4958, 0.7987, 0.4541], ["O", 0.4383, 0.3766, 0.5979], ["N", 0.1024, 0.2938, 0.9314], ["Ta", 0.7411, 0.4459, 0.6691], ["O", 0.3951, 0.9508, 0.7633], ["Be", 0.9569, 0.2802, 0.6986], ["Ta", 0.6225, 0.9063, 0.3909], ["Be", 0.5781, 0.7987, 0.1769], ["O", 0.0916, 0.7784, 0.251], ["Be", 0.0839, 0.0631, 0.6205], ["O", 0.6617, 0.6029, 0.6955], ["Be", 0.9525, 0.0844, 0.813], ["O", 0.5286, 0.1419, 0.8557], ["Ta", 0.7072, 0.7573, 0.7629], ["O", 0.553, 0.05, 0.4461], ["O", 0.209, 0.21, 0.1516], ["O", 0.8392, 0.1228, 0.8955], ["Be", 0.0212, 0.8366, 0.3592], ["O", 0.3065, 0.8232, 0.333], ["O", 0.8988, 0.7115, 0.1227], ["O", 0.6643, 0.7636, 0.2773], ["Be", 0.9192, 0.6791, 0.9731], ["Ta", 0.1535, 0.1289, 0.9844], ["O", 0.4409, 0.3862, 0.8931], ["Be", 0.517, 0.4477, 0.3174], ["O", 0.3407, 0.9915, 0.5198], ["Be", 0.7662, 0.0172, 0.9599], ["Be", 0.2558, 0.6206, 0.8135], ["O", 0.0146, 0.8246, 0.4945], ["Be", 0.2989, 0.9371, 0.6475], ["Be", 0.9369, 0.6779, 0.6864], ["O", 0.3494, 0.1989, 0.4389], ["Be", 0.5656, 0.8599, 0.9526], ["Be", 0.518, 0.0201, 0.1172], ["Be", 0.9108, 0.3621, 0.4846], ["O", 0.211, 0.5893, 0.3227], ["O", 0.4953, 0.9123, 0.2216], ["O", 0.2381, 0.4283, 0.5192], ["O", 0.3213, 0.5899, 0.6976], ["O", 0.0687, 0.7252, 0.6998], ["Be", 0.1214, 0.8156, 0.5913], ["O", 0.6362, 0.3112, 0.9969], ["O", 0.7579, 0.5358, 0.1125], ["O", 0.3063, 0.1138, 0.935], ["Be", 0.8655, 0.5966, 0.1966], ["O", 0.3805, 0.5942, 0.4923], ["Be", 0.0167, 0.1159, 0.4111], ["Be", 0.3534, 0.8509, 0.4644], ["Be", 0.4131, 0.034, 0.8917], ["Be", 0.8323, 0.9911, 0.3693], ["Be", 0.7539, 0.0565, 0.156], ["O", 0.558, 0.5786, 0.3457], ["Be", 0.8528, 0.1471, 0.5888], ["O", 0.7709, 0.198, 0.2083], ["O", 0.0233, 0.1683, 0.2868], ["O", 0.7783, 0.8943, 0.4659], ["O", 0.8815, 0.3222, 0.0459], ["O", 0.6066, 0.5503, 0.9418], ["O", 0.0682, 0.3911, 0.7026], ["O", 0.8472, 0.9687, 0.0771], ["O", 0.2716, 0.0534, 0.2902], ["Be", 0.6242, 0.2111, 0.2585], ["Be", 0.2122, 0.7296, 0.3009], ["O", 0.8598, 0.3493, 0.3556], ["N", 0.6307, 0.363, 0.2736], ["Ta", 0.4438, 0.2848, 0.7417], ["O", 0.7882, 0.6987, 0.9096], ["Be", 0.4836, 0.6592, 0.4294], ["O", 0.3993, 0.6169, 0.0311], ["O", 0.8667, 0.3502, 0.8055], ["O", 0.7174, 0.0015, 0.2795], ["O", 0.6559, 0.0718, 0.0504], ["N", 0.4963, 0.1526, 0.2042], ["O", 0.6185, 0.3668, 0.763], ["O", 0.1012, 0.0063, 0.1171], ["O", 0.9359, 0.925, 0.2943], ["O", 0.5122, 0.7593, 0.8562], ["Be", 0.5998, 0.1726, 0.9729], ["O", 0.0131, 0.795, 0.9632], ["Be", 0.2546, 0.0781, 0.4377], ["N", 0.9797, 0.5401, 0.9275], ["Be", 0.9345, 0.4808, 0.3474], ["Be", 0.8844, 0.2109, 0.307], ["Ta", 0.3313, 0.4691, 0.0117], ["O", 0.8085, 0.5699, 0.3319], ["O", 0.9896, 0.5032, 0.2155], ["O", 0.2251, 0.4939, 0.8734], ["Be", 0.7315, 0.4198, 0.3769], ["O", 0.0074, 0.4586, 0.4722], ["N", 0.9716, 0.13, 0.6808], ["O", 0.8893, 0.5457, 0.6945], ["O", 0.2809, 0.283, 0.7506], ["O", 0.6796, 0.9313, 0.8649], ["Ta", 0.9792, 0.8713, 0.1298], ["Be", 0.6832, 0.6336, 0.3188], ["Be", 0.5159, 0.661, 0.9623], ["O", 0.3882, 0.3974, 0.3543], ["Be", 0.8805, 0.8402, 0.5457], ["O", 0.1241, 0.0898, 0.4892], ["Be", 0.1371, 0.1054, 0.2223], ["Be", 0.1266, 0.5412, 0.2261], ["Be", 0.958, 0.468, 0.7924], ["O", 0.8769, 0.1156, 0.4387], ["O", 0.3855, 0.3649, 0.1317], ["N", 0.8427, 0.7897, 0.6733], ["Be", 0.1707, 0.363, 0.8047], ["Be", 0.1053, 0.431, 0.5682], ["Ta", 0.1112, 0.8466, 0.8285], ["N", 0.0701, 0.0182, 0.8797], ["Be", 0.3555, 0.9323, 0.2662], ["N", 0.2577, 0.7708, 0.8579], ["Be", 0.3538, 0.334, 0.4843], ["Ta", 0.6028, 0.0253, 0.7182], ["Ta", 0.0319, 0.4247, 0.0298], ["O", 0.1793, 0.4969, 0.1055], ["Be", 0.7013, 0.6345, 0.0056], ["Be", 0.4389, 0.0987, 0.51], ["O", 0.6083, 0.8677, 0.6545], ["Ta", 0.3566, 0.2326, 0.2486], ["Be", 0.3904, 0.8239, 0.8297], ["O", 0.4825, 0.1398, 0.6418], ["O", 0.4679, 0.9567, 0.9956], ["O", 0.6977, 0.4427, 0.5113]]}, "run_times": ["r²SCAN and HSE06 on the channel's crystal in our DFT code (8 atoms): 44 s on 16 vCPUs (Intel Xeon).", "melt, quench and vibrations of the glass with PET-MAD, 6 runs (134 atoms): 3,016 to 3,770 s each on 4 vCPUs (AMD EPYC).", "r²SCAN relaxation of the glass in our DFT code, 6 runs (134 atoms): 160 to 392 s each on 16 vCPUs (AMD EPYC, Intel Xeon).", "levels of the glass in our DFT code, once with HSE06 and twice with dielectric-dependent PBE0, 6 runs (134 atoms): 211 to 524 s each on 16 vCPUs (AMD EPYC, Intel Xeon).", "melt and quench of the insulator on the channel with PET-MAD, 10 runs (271 atoms): 754 to 2,541 s each on 16 vCPUs (AMD EPYC, Intel Xeon).", "r²SCAN relaxation of the stack in our DFT code, 10 runs (271 atoms): 244 to 403 s each on 16 vCPUs (AMD EPYC, Intel Xeon)."]}